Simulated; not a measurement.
{"formula": "RuP4", "space_group": "P-1", "property": "point defect", "of": {"defect": "As on P's site", "site": ["P", "2i", 0.1787, 0.1616, 0.7849]}, "method": {"name": "HSE06 supercell at one k-point, with the atoms held where r²SCAN left them after a search in PBEsol, and corrected for its size", "program": "VASP 6.6.1, with our DFT code for the band gap and the permittivities, and pydefect 0.10.1 for the correction"}, "notes": ["VASP then ran HSE06 on one of the defect's structures and on the perfect cell, with the atoms held. Those are the states that were stable in r²SCAN or might become so, and the hybrid hasn't tested any other charge. The valence-band top is the perfect cell's highest level, moved by r²SCAN's step from its k-point to the true top, and the gap of 1.9 eV is HSE06's by our DFT code.", "An electron that might trap itself beside it wasn't sought. Only the nearest neighbours are listed, so longer bonds may be left out.", "The remaining notes are on the crystal's structure and ground state.", "The gap in r²SCAN is typically 20 to 30% too narrow, by our tests."], "values": {"host_band_gap_eV": 1.93, "stable_charges": [0], "transition_levels": []}, "structure": {"cell": {"a": 4.732, "b": 7.17, "c": 7.548, "alpha": 111.1, "beta": 90.37, "gamma": 100.52}, "sites": [["Ru", "1a", 0, 0, 0], ["Ru", "2i", 0.0587, 0.6265, 0.3291], ["P", "2i", 0.1787, 0.1616, 0.7849], ["P", "2i", 0.2059, 0.7042, 0.8759], ["P", "2i", 0.273, 0.4272, 0.4508], ["P", "2i", 0.3409, 0.914, 0.5625], ["P", "2i", 0.3912, 0.1691, 0.2316], ["P", "2i", 0.4016, 0.6317, 0.0993]], "relaxed_in": "r²SCAN", "starting_structure": "a measured one from the Crystallography Open Database"}, "ground_state": {"method": "r²SCAN", "program": "our DFT code", "energy_above_hull_meV_per_atom": 0, "magnetic_order": "none"}, "notes_on_the_results": {"notes": ["Charges from +2 to −2 were calculated, in a supercell of 75 atoms whose images lie 10.2 Å apart. There, at one mean-value k-point, away from Γ, VASP relaxed 17 defect structures with PBEsol, and then, with r²SCAN, the best at each charge that the defect held. A relaxation stops, often at its first step in the second functional, once it is predicted to gain under 4 meV more in the first or 8 meV in the second, and that gain is counted. One that runs out of steps may have up to 50 meV left. The size correction (after Kumagai and Oba) uses a static permittivity of 17.8 to 19.6 by axis. Of three sites it is on the one that is lowest at a charge of 0, by 0.02 and 0.23 eV in PBEsol. Its other charges were started only there, and on another site its levels may differ. Of the six sites that P has, only three were calculated.", "The defect is neutral at every Fermi level, with no level found in the gap. No positive state was found to be stable in the gap. No negative state was found to be stable in the gap.", "Counting from the valence-band top, the study from r²SCAN's energies, in the same gap, has no level in the gap.", "At a charge of 0, it has 2 P at 2.30 Å and 2 Ru at 2.46 Å, where P had 2 P at 2.21 Å and 2 Ru at 2.39 to 2.42 Å."], "on_the_method": {"known_error": "This sort of defect wasn't checked systematically, but donors' levels deeper than 0.1 eV were 0.3 eV from measured ones on average, and anion vacancies' 0.5 eV."}}, "run_times": {"this_property": ["Our DFT code, r²SCAN single point (15 atoms, 45 k-points): 9 s on 4 vCPUs (AMD EPYC).", "Our DFT code, HSE06 single point with band energies (15 atoms, 72 k-points, bands at 8 k-points): 4.9 min on 16 vCPUs (AMD EPYC).", "Our DFT code, r²SCAN single point with band energies (15 atoms, 96 k-points, bands at 4 k-points): 10 s on 16 vCPUs (Intel Xeon).", "Our DFT code, r²SCAN DFPT Γ-point phonons, permittivity and Born charges with their ground state (15 atoms, 72 k-points, 240-point k-mesh for the density and further k-points of its own for the field's response): 2.2 min on 16 vCPUs (AMD EPYC).", "pydefect, finite-size charge corrections, 13 runs: 2 to 3 s each on 4 vCPUs (AMD EPYC), summing to 29 s.", "Its runs, timed or not, include those on the perfect crystal, and the semilocal search for the defect's structures."]}}